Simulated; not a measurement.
{"material": "amorphous Al₇₄B₂₆ oxide", "nominal_atomic_percent": {"Al": 29.6, "B": 10.4, "O": 60.0}, "how_its_cells_were_made": "The learned potential PET-MAD-S 1.6 cooled 6 melts of about 100 atoms (starting temperature 3400 to 3700 K) at 93 to 100 K/ps, with its pressure corrected to DFT's, to 45% of their starting temperature, and then to 300 K in a few ps. VASP, in r²SCAN+rVV10 without spin, then relaxed each glass's atoms and volume at 0 K. Springs kept the hot anions from pairing. So fast a quench leaves more disorder than a real glass has, and the composition may really crystallise or unmix.", "cell": "Number 2 of 6. One cell's values scatter about the glass's.", "atoms_in_the_cell": {"Al": 29, "B": 11, "O": 60}, "structure": {"method": "A learned potential's quench, last relaxed in r²SCAN+rVV10 by our DFT code.", "cubic_cell_side_angstrom": 10.153, "positions_angstrom": {"Al": [[2.85, 6.85, 3.5], [6.34, 7.29, 6.83], [3.07, 0.95, 5.76], [0.72, 0.33, 0.46], [4.76, 0.87, 3.59], [7.51, 5.22, 5.41], [4.89, 0.48, 0.19], [4.18, 6.02, 9.02], [8.88, 7.56, 0.07], [3.04, 8.43, 0.52], [5.89, 7.6, 4.03], [6.09, 7.55, 0.01], [9.65, 2.9, 0.26], [7.17, 4.74, 0.8], [8.63, 9.15, 7.53], [0.45, 5.02, 5.01], [5.6, 0.27, 6.95], [9.15, 6.06, 7.66], [2.79, 4.26, 7.2], [1.71, 4.24, 2.11], [9.08, 3.68, 3.16], [8.52, 1.15, 2.84], [1.52, 1.47, 3.44], [7.91, 0.19, 0.24], [0.72, 8.69, 2.34], [6.91, 2.56, 8.89], [4.62, 5.4, 2.04], [1.04, 7.59, 5.65], [5.51, 2.94, 5.97]], "B": [[0.8, 2.42, 6.32], [9.45, 9.22, 4.72], [9.64, 1.63, 8.44], [0.31, 5.31, 10.06], [3.81, 8.46, 5.65], [6.28, 3.46, 3.36], [3.99, 2.53, 2.11], [2.36, 7.15, 8.01], [3.85, 3.34, 9.94], [6.69, 9.22, 2.67], [3.61, 1.31, 8.43]], "O": [[7.42, 8.73, 9.98], [10.06, 1.82, 7.1], [9.63, 9.01, 6.07], [7.45, 2.63, 3.2], [8.92, 0.33, 8.65], [6.33, 4.0, 4.8], [8.68, 2.69, 8.9], [7.48, 5.65, 7.14], [2.53, 2.68, 2.49], [4.62, 6.69, 3.3], [1.63, 7.98, 7.31], [4.89, 6.21, 0.51], [9.97, 2.16, 3.29], [8.66, 3.96, 1.36], [0.48, 4.58, 3.25], [0.17, 8.34, 4.01], [9.83, 8.92, 0.87], [10.08, 5.08, 8.77], [4.92, 7.65, 5.7], [1.2, 3.79, 6.36], [4.14, 3.85, 6.3], [3.89, 9.61, 6.37], [0.58, 1.73, 9.45], [2.92, 1.74, 7.38], [6.5, 1.18, 9.94], [3.08, 0.67, 4.02], [7.51, 6.38, 0.34], [0.92, 4.14, 0.52], [5.52, 7.06, 8.41], [1.08, 0.25, 2.26], [4.39, 1.17, 1.78], [2.98, 6.01, 7.46], [1.78, 6.15, 4.74], [4.18, 3.59, 1.1], [6.23, 4.6, 2.4], [8.89, 4.4, 4.8], [4.94, 2.75, 3.28], [2.28, 7.91, 2.09], [6.87, 9.12, 7.01], [9.02, 7.65, 8.39], [2.81, 7.23, 9.34], [6.96, 7.92, 2.57], [4.57, 0.33, 8.48], [2.27, 9.85, 10.1], [5.07, 1.29, 5.41], [9.11, 1.3, 1.05], [9.99, 6.28, 6.15], [4.8, 8.86, 0.52], [2.77, 8.25, 4.82], [7.24, 0.11, 2.01], [6.33, 2.04, 7.3], [7.08, 6.89, 5.1], [0.06, 6.43, 0.58], [1.42, 1.67, 5.32], [8.66, 10.11, 4.14], [6.33, 3.96, 9.65], [3.52, 4.28, 9.02], [3.72, 2.01, 9.65], [2.9, 5.41, 2.36], [5.69, 9.48, 3.65]]}}, "density": {"method": "The volume that VASP's r²SCAN+rVV10 gave after the learned potential's quench.", "known_error": "It was 4% from the measured density (root mean square) in 45 oxide glasses and dense films.", "g_per_cm3": 2.95}, "thermal_conductivity": {"method": "Calculated by the harmonic theory of Allen and Feldman, in r²SCAN+rVV10 without spin, by our plane-wave PAW DFT code. That relaxed the cell's atoms again at its volume, to 0.003 eV/Å, and found its force constants by perturbation theory, at 500 eV and Γ. They were interpolated to 4×4×4 wavevectors, with the long-ranged forces of the Born charges. A mode's diffusivity sums its couplings to the others by the heat flux, and we gave that sum's delta function a Gaussian's standard deviation of 1.7 meV, which is four spacings of the lower half of the modes. The modes have Bose–Einstein statistics, and the structure is frozen at every temperature. Anharmonicity, the long free paths of sound waves, any electrons' heat and a film's interfaces are left out.", "known_error": "It usually reads low, and it failed its check on films. For about 55 bulk oxide glasses at room temperature, it gave a median 0.8 of the measured value, and 0.65 to 1.1 for eight in ten. About a quarter of those were measured as diffusivities, which we multiplied by our own heat capacities. For 19 oxide and nitride films the median was 0.8 too, but that range was 0.5 to 1.6, and it predicted the changes between one laboratory's films no better than assuming none. In–Zn and In–Ga–Zn oxides read 0.45 to 0.75, and no oxide of Hf or Zr could be checked. Other temperatures are nearly unchecked, and the cold values can be much lower still, as Si₃N₄'s was at 100 K.", "at_300_k_w_per_m_k": 1.29, "along_x_y_and_z_at_300_k_w_per_m_k": [1.22, 1.26, 1.38], "by_temperature_w_per_m_k": {"100 K": 0.489, "150 K": 0.774, "200 K": 0.996, "250 K": 1.16, "300 K": 1.29, "400 K": 1.45, "500 K": 1.54, "600 K": 1.6}}, "dielectric_response": {"method": "Perturbation theory in r²SCAN+rVV10 by our DFT code, on a shifted 2×2×2 mesh, with the ions' part from the harmonic modes at Γ. One soft mode can dominate that part in a cell.", "known_error": "These weren't themselves checked against measurements. In 356 oxide cells both constants were a median 2% above those of a method in VASP, whose static constant erred by about 25% against measured oxides. That one was 1.6 to 1.8 times too high for five of nine films with much La or Zr, and only 0.4 to 0.6 of the four highest measured constants, those of Nb₂O₅, SrTa₂O₆, LaLuO₃ and a bismuth borate.", "electronic_dielectric_constant": 2.7, "static_dielectric_constant": 6.85, "mean_born_charges_e": {"Al": 2.79, "B": 2.27, "O": -1.76}}, "run_times": ["r²SCAN+rVV10 relaxation, perturbation theory with a field and Allen–Feldman sums in our DFT code (100 atoms): 306 s on 16 vCPUs (AMD EPYC)."]}